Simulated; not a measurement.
{"formula": "TiSn9O20", "space_group": "C2/m", "property": "electric field gradients and quadrupole couplings", "method": {"name": "r²SCAN", "program": "dft", "known_error": "In our tests on 74 crystals, 83 quadrupole couplings of various elements lay typically 10% from the measured ones, and within 25% four times in five, though small ones can be far off."}, "notes": ["The gradients are for atoms at rest. Vzz is the tensor's principal value of largest size. A coupling is the size of eQVzz/h, for the isotope's tabulated quadrupole moment Q (Stone, IAEA, INDC(NDS)-0833, 2021). A site's number counts its element's sites in the structure's order.", "Spin–orbit coupling is left out, which can move the gradients at and beside Sn. In our tests it moved some heavy elements' by next to nothing, and Bi's in Bi₂Se₃ by over half.", "The remaining notes are on the crystal's structure and ground state.", "The gap in r²SCAN is typically 20 to 30% too narrow, by our tests."], "values": {"sites": {"Ti": {"Vzz_1e21_V_per_m2": -2.54, "asymmetry": 0.63, "Vzz_axis": "at 38° to its shortest bond (to O)", "isotope": "49Ti", "quadrupole_coupling_size_MHz": 15.2, "highest_NQR_line_MHz": 3.11}, "Sn1": {"Vzz_1e21_V_per_m2": -5.87, "asymmetry": 0.35}, "Sn2": {"Vzz_1e21_V_per_m2": 6.14, "asymmetry": 0.23}, "Sn3": {"Vzz_1e21_V_per_m2": 5.27, "asymmetry": 0.79}, "Sn4": {"Vzz_1e21_V_per_m2": 5.58, "asymmetry": 0.58}, "Sn5": {"Vzz_1e21_V_per_m2": 4.92, "asymmetry": 0.59}, "O1": {"Vzz_1e21_V_per_m2": -8.36, "asymmetry": 0.16, "isotope": "17O", "quadrupole_coupling_size_MHz": 5.17, "highest_NQR_line_MHz": 1.54}, "O2": {"Vzz_1e21_V_per_m2": -7.43, "asymmetry": 0.55, "isotope": "17O", "quadrupole_coupling_size_MHz": 4.6, "highest_NQR_line_MHz": 1.31}, "O3": {"Vzz_1e21_V_per_m2": -7.51, "asymmetry": 0.56, "isotope": "17O", "quadrupole_coupling_size_MHz": 4.65, "highest_NQR_line_MHz": 1.32}, "O4": {"Vzz_1e21_V_per_m2": -10.5, "asymmetry": 0.09, "isotope": "17O", "quadrupole_coupling_size_MHz": 6.51, "highest_NQR_line_MHz": 1.95}, "O5": {"Vzz_1e21_V_per_m2": -10.4, "asymmetry": 0.11, "isotope": "17O", "quadrupole_coupling_size_MHz": 6.43, "highest_NQR_line_MHz": 1.92}, "O6": {"Vzz_1e21_V_per_m2": -10.4, "asymmetry": 0.13, "isotope": "17O", "quadrupole_coupling_size_MHz": 6.45, "highest_NQR_line_MHz": 1.93}, "O7": {"Vzz_1e21_V_per_m2": -10.5, "asymmetry": 0.12, "isotope": "17O", "quadrupole_coupling_size_MHz": 6.5, "highest_NQR_line_MHz": 1.95}, "O8": {"Vzz_1e21_V_per_m2": -10.4, "asymmetry": 0.18, "isotope": "17O", "quadrupole_coupling_size_MHz": 6.44, "highest_NQR_line_MHz": 1.92}}}, "structure": {"cell": {"a": 14.379, "b": 6.705, "c": 7.425, "beta": 92.48}, "sites": [["Ti", "2a", 0, 0, 0], ["Sn", "2c", 0, 0, 0.5], ["Sn", "4i", 0.1976, 0, 0.1988], ["Sn", "4i", 0.1994, 0, 0.7015], ["Sn", "4i", 0.3992, 0, 0.4013], ["Sn", "4i", 0.4012, 0, 0.9022], ["O", "4g", 0, 0.2987, 0], ["O", "4i", 0.0565, 0, 0.2469], ["O", "4i", 0.1329, 0, 0.9428], ["O", "4i", 0.2599, 0, 0.4554], ["O", "4i", 0.338, 0, 0.1451], ["O", "4i", 0.4618, 0, 0.6567], ["O", "8j", 0.1009, 0.1946, 0.5952], ["O", "8j", 0.1999, 0.3056, 0.1976]], "relaxed_in": "r²SCAN", "starting_structure": "a calculated one from the Materials Project"}, "ground_state": {"method": "r²SCAN", "program": "dft", "energy_above_hull_meV_per_atom": 11, "magnetic_order": "none"}, "run_times": {"this_property": ["r²SCAN single point with electric field gradients (30 atoms, 120 k-points): 14 s on 16 vCPUs (AMD EPYC)."]}}